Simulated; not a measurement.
{"material": "Al0.75Sc0.25N with Hf on 8.33% of the cation sites and C on 8.33% of the anion sites, stress-free", "series": ["Wurtzites with 4 Hf on cation sites and 4 C on anion sites, in a cell of 48 formula units, stress-free: the host changes", "Al0.75Sc0.25N with 4 X on cation sites and 4 C on anion sites, in a cell of 48 formula units, stress-free: the element X changes", "Al0.75Sc0.25N with n Hf on cation sites and n C on anion sites, in a cell of 48 formula units, stress-free: the number n changes"], "method": "Plane-wave PAW DFT in our DFT code, with static nuclei, in a neutral periodic cell of 48 formula units, Al32Sc12Hf4C4N44. Structures were searched with the learned potential PET-MAD, which also proposed the steps, and relaxed on r²SCAN+rVV10's forces at the k-point (¼, ¼, ¼). Values in r²SCAN, PBEsol and LDA are each relaxed again in that functional, on its own lattice, and HSE06's are single points on the r²SCAN+rVV10 structures. Energies, gaps and charges are taken on four k-points that include Γ, after a search for lower electronic states, which also tries spin in the main method, and in the others if the gap is narrow. A gap is between the last filled and the first empty level there, a defect's included. The smooth cutoff is centred at 570 eV, or 510 eV in HSE06. The cell's size and c/a are free, and it keeps its hexagonal or cubic shape. The cations are in one fixed quasi-random arrangement. Coordinations are Hoppe's effective ones, with their weighted bond lengths. PET-MAD tried each compensating vacancy or guest anion on each site in turn, separately in each stress-free phase. The layered structure is the wurtzite's own cell, relaxed with each column's mean buckling held at zero, so it needn't be a minimum. Rock salt and zinc blende have a quasi-random arrangement of their own. Two cells' levels are lined up by the mean electrostatic potential at their N atoms. There is no vibrational, surface or interface energy.", "known_errors": ["The checks against measurements give mean differences, for r²SCAN+rVV10 unless another method is named. Our marks were set beforehand. A value's is in brackets, and changes between compositions or stresses have to be within 50% of their size, with 80% going the right way.", "The lattice constant a, against AlScN and GaScN films: 0.8% off on 13 values (mark 1%); the changes are 31% off; 9 of 9 go the right way. This met our marks.", "The ratio c/a, against AlScN, AlBN, GaScN and ZnMgO films: 0.9% off on 20 values (mark 1.5%); the changes are 33% off; 12 of 12 go the right way. This met our marks.", "The HSE06 gap, against AlScN, AlBN, AlYN and ZnMgO films: 12% off on 13 values (mark 10%); the changes are 39% off; 7 of 8 go the right way. This missed our marks.", "The dopant's share past which rock salt is lower than wurtzite, against where it first appears in films: 33% off on 4 values (mark 25%). This missed our marks. It's 49% against 35 to 40% in AlScN, 37% against 58% in ZnMgO, and 19% against 30% in AlCrN.", "Other dopants weren't checked, nor the effects of vacancies or strain.", "VASP's r²SCAN+rVV10 differs by 1% on 7 energies (of 339 meV per formula unit on average).", "In undoped crystals, on 33 energies (of 350 meV per formula unit on average), the differences from the RPA are 3% for r²SCAN+rVV10, 5% for r²SCAN, 9% for PBEsol, 6% for LDA and 4% for HSE06.", "A doped cell's stress-free phases are searched twice, the second time harder. So a lower form may remain.", "Another quasi-random arrangement of the dopants changed 36 energies between phases by 5% on average, and 27 meV per formula unit at most."], "energy_over_the_wurtzite_phase_meV_per_formula_unit": {"layered hexagonal (held flat)": {"r²SCAN+rVV10": 97.5, "r²SCAN": 106.5, "PBEsol": 63.0, "LDA": 57.2, "HSE06": 95.7, "methods_agree_on_the_sign": "yes"}, "rock salt": {"r²SCAN+rVV10": 138.2, "r²SCAN": 182.7, "PBEsol": 56.8, "LDA": 38.9, "HSE06": 144.2, "methods_agree_on_the_sign": "yes"}, "zinc blende": {"r²SCAN+rVV10": 135.4, "r²SCAN": 133.1, "PBEsol": 128.4, "LDA": 133.3, "HSE06": 141.5, "methods_agree_on_the_sign": "yes"}}, "lowest_of_these": {"r²SCAN+rVV10": "wurtzite", "r²SCAN": "wurtzite", "PBEsol": "wurtzite", "LDA": "wurtzite", "HSE06": "wurtzite"}, "changes": {"from": "AlN with Sc on 25% of the cation sites, stress-free", "the layered hexagonal (held flat) phase's energy over the wurtzite phase's, in meV per formula unit": {"r²SCAN+rVV10": -14.1, "r²SCAN": -15.8, "PBEsol": -11.8, "LDA": -9.2, "HSE06": -14.0, "methods_agree_on_the_sign": "yes"}, "the rock salt phase's energy over the wurtzite phase's, in meV per formula unit": {"r²SCAN+rVV10": -19.5, "r²SCAN": -19.7, "PBEsol": -17.7, "LDA": -14.5, "HSE06": -16.1, "methods_agree_on_the_sign": "yes"}, "the zinc blende phase's energy over the wurtzite phase's, in meV per formula unit": {"r²SCAN+rVV10": 35.6, "r²SCAN": 34.2, "PBEsol": 35.0, "LDA": 36.8, "HSE06": 37.8, "methods_agree_on_the_sign": "yes"}, "the wurtzite phase's gap, in eV": {"r²SCAN+rVV10": -1.18, "r²SCAN": -1.2, "PBEsol": -1.09, "LDA": -1.11, "HSE06": -1.35, "methods_agree_on_the_sign": "yes"}, "the wurtzite phase's last filled and first empty levels, in eV": {"HSE06": [1.04, -0.3]}}, "phases": {"wurtzite": {"search": "PET-MAD relaxed 251 starts, of which 251 kept this phase, and r²SCAN+rVV10 refined 18.", "r²SCAN+rVV10": {"a_A": 3.291, "c_A": 4.954, "c_over_a": 1.505, "mean_u": 0.4022, "least_and_most_buckling_of_a_column_A": [0.24, 0.6], "volume_per_cation_site_A3": 23.24, "by_element": {"Al": {"coordination": 4.0, "bond_A": 1.916, "bader_charge_e": 2.48}, "Hf": {"coordination": 4.2, "bond_A": 2.086, "bader_charge_e": 2.28}, "Sc": {"coordination": 4.1, "bond_A": 2.099, "bader_charge_e": 1.88}, "N": {"coordination": 3.8, "bond_A": 1.952, "bader_charge_e": -2.28}, "C": {"coordination": 4.1, "bond_A": 2.034, "bader_charge_e": -2.7}}}, "r²SCAN": {"a_A": 3.294, "c_A": 4.97}, "PBEsol": {"a_A": 3.299, "c_A": 4.929}, "LDA": {"a_A": 3.275, "c_A": 4.88}, "gap_eV": {"r²SCAN+rVV10": 2.75, "r²SCAN": 2.77, "PBEsol": 2.34, "LDA": 2.29, "HSE06": 3.46}, "lowest_sites_found": [{"what": "C", "bonded_sites": ["Al", "Al", "Al", "Hf"], "nearest_dopant_A": 1.9}, {"what": "C", "bonded_sites": ["Al", "Al", "Al", "Sc"], "nearest_dopant_A": 3.8}, {"what": "C", "bonded_sites": ["Al", "Al", "Al", "Sc"], "nearest_dopant_A": 3.1}, {"what": "C", "bonded_sites": ["Al", "Al", "Hf", "Sc"], "nearest_dopant_A": 2.0}]}, "layered hexagonal (held flat)": {"r²SCAN+rVV10": {"a_A": 3.437, "c_A": 4.343, "c_over_a": 1.264, "mean_u": 0.5, "least_and_most_buckling_of_a_column_A": [0.0, 0.0], "volume_per_cation_site_A3": 22.21, "by_element": {"Al": {"coordination": 4.4, "bond_A": 1.98, "bader_charge_e": 2.5}, "Hf": {"coordination": 4.8, "bond_A": 2.105, "bader_charge_e": 2.28}, "Sc": {"coordination": 4.8, "bond_A": 2.12, "bader_charge_e": 1.87}, "N": {"coordination": 4.4, "bond_A": 2.016, "bader_charge_e": -2.29}, "C": {"coordination": 4.8, "bond_A": 2.052, "bader_charge_e": -2.69}}}, "r²SCAN": {"a_A": 3.441, "c_A": 4.351}, "PBEsol": {"a_A": 3.442, "c_A": 4.33}, "LDA": {"a_A": 3.417, "c_A": 4.287}, "gap_eV": {"r²SCAN+rVV10": 1.51, "r²SCAN": 1.54, "PBEsol": 1.12, "LDA": 1.03, "HSE06": 2.26}, "last_filled_and_first_empty_levels'_shifts_from_the_wurtzite_phase_eV": {"HSE06": [0.81, -0.4]}}, "rock salt": {"search": "PET-MAD relaxed 251 starts, of which 251 kept this phase, and r²SCAN+rVV10 refined 18.", "r²SCAN+rVV10": {"a_A": 4.241, "volume_per_cation_site_A3": 19.07, "by_element": {"Al": {"coordination": 5.8, "bond_A": 2.076, "bader_charge_e": 2.52}, "Sc": {"coordination": 5.9, "bond_A": 2.176, "bader_charge_e": 1.88}, "Hf": {"coordination": 5.9, "bond_A": 2.172, "bader_charge_e": 2.3}, "N": {"coordination": 5.7, "bond_A": 2.103, "bader_charge_e": -2.31}, "C": {"coordination": 5.8, "bond_A": 2.122, "bader_charge_e": -2.6}}}, "r²SCAN": {"a_A": 4.247}, "PBEsol": {"a_A": 4.239}, "LDA": {"a_A": 4.203}, "gap_eV": {"r²SCAN+rVV10": 1.32, "r²SCAN": 1.35, "PBEsol": 0.86, "LDA": 0.79, "HSE06": 1.95}, "last_filled_and_first_empty_levels'_shifts_from_the_wurtzite_phase_eV": {"HSE06": [0.53, -0.98]}, "lowest_sites_found": [{"what": "C", "bonded_sites": ["Al", "Al", "Al", "Hf", "Sc", "Sc"], "nearest_dopant_A": 2.1}, {"what": "C", "bonded_sites": ["Al", "Al", "Al", "Hf", "Hf", "Sc"], "nearest_dopant_A": 2.1}, {"what": "C", "bonded_sites": ["Al", "Al", "Al", "Hf", "Hf", "Sc"], "nearest_dopant_A": 2.1}, {"what": "C", "bonded_sites": ["Al", "Al", "Al", "Hf", "Sc", "Sc"], "nearest_dopant_A": 2.1}]}, "zinc blende": {"search": "PET-MAD relaxed 251 starts, of which 251 kept this phase, and r²SCAN+rVV10 refined 18.", "r²SCAN+rVV10": {"a_A": 4.552, "volume_per_cation_site_A3": 23.58, "by_element": {"Al": {"coordination": 4.0, "bond_A": 1.924, "bader_charge_e": 2.47}, "Sc": {"coordination": 4.0, "bond_A": 2.076, "bader_charge_e": 1.86}, "Hf": {"coordination": 4.0, "bond_A": 2.064, "bader_charge_e": 2.15}, "N": {"coordination": 3.9, "bond_A": 1.957, "bader_charge_e": -2.27}, "C": {"coordination": 3.9, "bond_A": 2.012, "bader_charge_e": -2.55}}}, "r²SCAN": {"a_A": 4.559}, "PBEsol": {"a_A": 4.554}, "LDA": {"a_A": 4.516}, "gap_eV": {"r²SCAN+rVV10": 2.22, "r²SCAN": 2.24, "PBEsol": 1.87, "LDA": 1.85, "HSE06": 2.82}, "last_filled_and_first_empty_levels'_shifts_from_the_wurtzite_phase_eV": {"HSE06": [-0.15, -0.79]}, "lowest_sites_found": [{"what": "C", "bonded_sites": ["Al", "Al", "Al", "Hf"], "nearest_dopant_A": 2.0}, {"what": "C", "bonded_sites": ["Al", "Al", "Al", "Hf"], "nearest_dopant_A": 2.0}, {"what": "C", "bonded_sites": ["Al", "Al", "Hf", "Hf"], "nearest_dopant_A": 2.0}, {"what": "C", "bonded_sites": ["Al", "Al", "Hf", "Sc"], "nearest_dopant_A": 2.0}]}}, "r²SCAN+rVV10_structure_of_the_wurtzite_phase": {"cell_A": [[9.873, 0.0, 0.0], [0.0, 11.401, 0.0], [0.0, 0.0, 9.908]], "fractional_positions": {"Al": "0.0001 0.0026 0.0054; 0.1611 0.2483 0.0093; 0.9981 0.1602 0.2538; 0.1617 0.4068 0.2565; 0.9943 0.9974 0.5041; 0.1523 0.2455 0.4989; 0.9948 0.1552 0.7568; 0.9997 0.4938 0.0020; 0.1572 0.9234 0.2589; 0.9993 0.5011 0.4993; 0.1598 0.7574 0.5143; 0.9891 0.6732 0.7491; 0.1605 0.9213 0.7514; 0.3317 0.1737 0.2660; 0.5054 0.4097 0.2628; 0.5110 0.2448 0.5004; 0.3336 0.5011 0.0207; 0.4986 0.7569 0.0010; 0.5095 0.9240 0.2589; 0.5120 0.7575 0.5078; 0.5027 0.9176 0.7504; 0.8393 0.2425 0.0040; 0.6688 0.1597 0.2580; 0.6733 0.9970 0.5085; 0.8335 0.2342 0.5026; 0.6726 0.1572 0.7520; 0.8371 0.7577 0.0009; 0.8337 0.9234 0.2578; 0.6687 0.5064 0.5129; 0.8325 0.7527 0.5055; 0.6734 0.6856 0.7569; 0.8400 0.9176 0.7516", "Hf": "0.1646 0.4147 0.7486; 0.0025 0.6690 0.2449; 0.8384 0.4070 0.7179; 0.6695 0.5038 0.9705", "Sc": "0.1623 0.7519 0.9760; 0.3280 0.0026 0.0090; 0.4990 0.2512 0.0023; 0.3340 0.9940 0.4830; 0.3292 0.1597 0.7339; 0.4959 0.4114 0.7303; 0.3334 0.6847 0.2511; 0.3289 0.5001 0.4677; 0.3423 0.6724 0.7338; 0.6727 0.9962 0.9926; 0.8304 0.4060 0.2569; 0.6634 0.6694 0.2430", "N": "0.9982 0.0013 0.1977; 0.1624 0.2434 0.2023; 0.9972 0.1569 0.4443; 0.1470 0.4040 0.4503; 0.9993 0.9987 0.6951; 0.1430 0.2430 0.6905; 0.0011 0.1647 0.9495; 0.1673 0.4162 0.9574; 0.0069 0.4915 0.1919; 0.1618 0.7710 0.1875; 0.1481 0.9138 0.4486; 0.0050 0.5150 0.6982; 0.1520 0.7584 0.7155; 0.9803 0.6549 0.9478; 0.1550 0.9294 0.9407; 0.3326 0.0055 0.2305; 0.5029 0.2441 0.2163; 0.3304 0.1810 0.4606; 0.5171 0.4094 0.4612; 0.3321 0.9826 0.6973; 0.5158 0.2332 0.6930; 0.3190 0.1745 0.9462; 0.4857 0.4232 0.9445; 0.5023 0.7724 0.1900; 0.3362 0.6927 0.4711; 0.5214 0.9138 0.4480; 0.3252 0.4994 0.6814; 0.5199 0.7629 0.6969; 0.3463 0.6611 0.9553; 0.4945 0.9121 0.9401; 0.6696 0.0013 0.2033; 0.8332 0.2310 0.1960; 0.6693 0.1569 0.4495; 0.6711 0.9955 0.7054; 0.8346 0.2229 0.6948; 0.6789 0.1717 0.9419; 0.8486 0.4027 0.9465; 0.6578 0.4912 0.1861; 0.8357 0.7665 0.1921; 0.6666 0.6681 0.4546; 0.8327 0.9174 0.4503; 0.8338 0.7591 0.6991; 0.6688 0.6879 0.9557; 0.8524 0.9132 0.9421", "C": "0.0014 0.6684 0.4542; 0.3331 0.4938 0.2246; 0.8316 0.4082 0.4803; 0.6701 0.5164 0.7257"}}, "run_times": ["one phase's search with PET-MAD, and its r²SCAN+rVV10 relaxations in our DFT code, 6 runs (96 atoms): 580 to 4,695 s each on 8 vCPUs (AMD EPYC, Intel Xeon).", "one route's r²SCAN+rVV10 relaxations and elastic bands in our DFT code, with starts and steps from PET-MAD (96 atoms): 1,130 s on 8 vCPUs (Intel Xeon).", "r²SCAN+rVV10 single points in our DFT code, with a search for lower electronic states and Bader charges (96 atoms): 896 s on 8 vCPUs (Intel Xeon).", "the phases, bands and saddle relaxed again in r²SCAN, in our DFT code, with steps from PET-MAD (96 atoms): 1,308 s on 8 vCPUs (Intel Xeon).", "r²SCAN single points in our DFT code, with a search for lower electronic states (96 atoms): 431 s on 8 vCPUs (Intel Xeon).", "the phases, bands and saddle relaxed again in PBEsol, in our DFT code, with steps from PET-MAD (96 atoms): 1,339 s on 8 vCPUs (Intel Xeon).", "PBEsol single points in our DFT code, with a search for lower electronic states (96 atoms): 117 s on 8 vCPUs (AMD EPYC).", "the phases, bands and saddle relaxed again in LDA, in our DFT code, with steps from PET-MAD (96 atoms): 583 s on 8 vCPUs (AMD EPYC).", "LDA single points in our DFT code, with a search for lower electronic states (96 atoms): 76 s on 8 vCPUs (Intel Xeon).", "HSE06 single points in our DFT code, with a search for lower electronic states (96 atoms): 57 s on one H100."]}